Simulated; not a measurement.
{"title": "As in place of Ge, by its depth in Ge(001)-2×1, strained by −3.0% in its plane", "sort": "surface segregation", "process": "epitaxy on Ge from the vapour, or its doping, pretreatment or contamination", "equation": "As (deep) + Ge (shallow) → As (shallow) + Ge (deep)", "surface": "Ge(001)-2×1, strained by −3.0% in its plane: rows of dimers, four to a cell. It is clean.", "series": [{"series": "surface segregation, as the strain changes (dopant: As; crystal: Ge; face: (001)-2×1; cover: none; in a cell of four dimers)", "what_changes": "the strain", "here": "strained by −3.0% in its plane"}, {"series": "surface segregation, as the crystal changes (dopant: As; face: (001)-2×1; cover: none; strain: strained by −3.0% in its plane)", "what_changes": "the crystal", "here": "Ge, in a cell of four dimers"}, {"series": "surface segregation, as the dopant changes (crystal: Ge; face: (001)-2×1; cover: none; strain: strained by −3.0% in its plane; in a cell of four dimers)", "what_changes": "the dopant", "here": "As"}], "method": {"slab": "The slab has 14 atomic layers, and was built, before its strain, at the bulk's r²SCAN+rVV10 lattice constants. Its lowest two layers are held, as is the underside's ending of H. The top's reconstruction and cover were chosen, and weren't tested against others. The dopant was relaxed from the lattice's sites. No other form, such as an interstitial, was searched for. For this record DFT relaxed all but the 32 held atoms of the slab's 128 (Ge₁₁₁AsH₁₆), in a periodic cell of 10.97 by 10.97 Å at 90° (1.20 nm²) that is 32.5 Å high.", "dft": "Plane-wave PAW DFT in our DFT code, with a cutoff of 510 eV (around which the plane waves fade out), a 2×2 mesh of k-points shifted from Γ by 0.5 and 0.5 of a step, Gaussian smearing of 0.02 eV and a dipole correction. Structures were converged on r²SCAN+rVV10's own forces, to 0.03 eV/Å unless a doubt says otherwise, by our optimiser, in which a learned potential only chooses the next point. Each energy is then a single point with a search for lower electronic states, magnetic ones included. The values in HSE06-D3(BJ), rev-vdW-DF2 and RPBE are such single points on r²SCAN+rVV10's structures, and not those methods' own minima or saddles. RPBE has no dispersion term, so can put a state that dispersion binds, as it does a large adsorbed molecule, far too high.", "search": "Each slab was relaxed by DFT from the built lattice, with no search for rebuilt forms, so a lower form may exist.", "warnings": "The optimiser's points go through the program's interface for dynamics, which can warn of a trajectory's energy whenever the search jumps to an unrelated structure. A real change of electronic state at a given structure shows against its single point, and is then listed as a doubt."}, "known_errors": ["This sort of step missed our check against measurements. Against 6 measured segregation enthalpies on Si(001) and Ge(001), r²SCAN+rVV10 was off by 0.29 eV on average (53% of their mean size), and too low in 4. On the same structures the error was 0.30 eV (53%) in HSE06-D3(BJ), 0.26 eV (47%) in rev-vdW-DF2, 0.28 eV (51%) in RPBE. Of 9 differences over 0.3 eV between those cases, r²SCAN+rVV10 had the right sign in 8, and was off by 0.39 eV (72%) on average. The references are all one laboratory's, from growth that may not have reached equilibrium, and no compound was checked.", "On our structures, mostly of non-metals, VASP's single points repeated 133 of r²SCAN+rVV10's barriers to 0.008 eV on average (1% of their mean size), and 159 reaction energies to 0.012 eV (1%). A finer k-mesh moved such values by under 0.01 eV on average (under 1%), and by 0.17 eV at most.", "Segregation energies can depend more on the k-mesh than that average, where the dopant gives a carrier. A dopant can also give its carrier to the surface's own states, and its energy then needn't have levelled off by the deep reference's layer.", "Energies are electronic ones, extrapolated to no smearing, with no zero-point, thermal or entropy terms and no spin–orbit coupling. They hold for this slab and coverage, and the slab's size wasn't varied for this case."], "values": [{"quantity": "segregation energy to the top atomic layer", "definition": "The neutral slab's energy with the As atom there, less that with it in the ninth atomic layer, so it's negative where the shallower site is favoured. There is one As atom to 120 Å² of the face, so neither state is the dilute bulk's.", "eV": {"r²SCAN+rVV10": -1.4, "HSE06-D3(BJ)": -1.23, "rev-vdW-DF2": -1.38, "RPBE": -1.48}, "agreement": "The slab's 3 methods with dispersion agree on the sign, and span 0.17 eV, or 12% of r²SCAN+rVV10's value. RPBE, without dispersion, has the same sign as r²SCAN+rVV10."}, {"quantity": "segregation energy to the second atomic layer", "definition": "As for the value before, at this site.", "eV": {"HSE06-D3(BJ)": -0.56, "rev-vdW-DF2": -0.84, "RPBE": -0.92}}, {"quantity": "segregation energy to the third atomic layer (between the dimer rows)", "definition": "As for the value before, at this site.", "eV": {"r²SCAN+rVV10": -0.22, "HSE06-D3(BJ)": -0.25, "rev-vdW-DF2": -0.15, "RPBE": -0.14}, "agreement": "The slab's 3 methods with dispersion agree on the sign, and span 0.10 eV, or 45% of r²SCAN+rVV10's value. RPBE, without dispersion, has the same sign as r²SCAN+rVV10."}, {"quantity": "segregation energy to the third atomic layer (under a dimer row)", "definition": "As for the value before, at this site.", "eV": {"r²SCAN+rVV10": -0.53, "HSE06-D3(BJ)": -0.56, "rev-vdW-DF2": -0.43, "RPBE": -0.43}, "agreement": "The slab's 3 methods with dispersion agree on the sign, and span 0.13 eV, or 25% of r²SCAN+rVV10's value. RPBE, without dispersion, has the same sign as r²SCAN+rVV10."}, {"quantity": "segregation energy to the fourth atomic layer (between the dimer rows)", "definition": "As for the value before, at this site.", "eV": {"r²SCAN+rVV10": -0.24, "HSE06-D3(BJ)": -0.26, "rev-vdW-DF2": -0.18, "RPBE": -0.18}, "agreement": "The slab's 3 methods with dispersion agree on the sign, and span 0.08 eV, or 33% of r²SCAN+rVV10's value. RPBE, without dispersion, has the same sign as r²SCAN+rVV10."}, {"quantity": "segregation energy to the fourth atomic layer (under a dimer row)", "definition": "As for the value before, at this site.", "eV": {"r²SCAN+rVV10": -0.45, "HSE06-D3(BJ)": -0.48, "rev-vdW-DF2": -0.35, "RPBE": -0.34}, "agreement": "The slab's 3 methods with dispersion agree on the sign, and span 0.13 eV, or 29% of r²SCAN+rVV10's value. RPBE, without dispersion, has the same sign as r²SCAN+rVV10."}, {"quantity": "segregation energy to the sixth atomic layer", "definition": "As for the value before, at this site.", "eV": {"r²SCAN+rVV10": -0.17, "HSE06-D3(BJ)": -0.19, "rev-vdW-DF2": -0.13, "RPBE": -0.13}, "agreement": "The slab's 3 methods with dispersion agree on the sign, and span 0.06 eV, or 35% of r²SCAN+rVV10's value. RPBE, without dispersion, has the same sign as r²SCAN+rVV10."}], "notes": ["In HSE06-D3(BJ) the total moment of 8 of the states doesn't fit the number of electrons, since levels are partly filled over the k-points. A state with a gap may lie lower in that method."], "states": {"about": "All of these are r²SCAN+rVV10's, unless a key names another method. An atom's number is its place in the cell, and a bonded neighbour is any atom within about 1.3 times the sum of the covalent radii, which at a saddle can be a mere contact. Bader's charges are left out where their basins were doubtful, and on a slab with covalent bonds between like atoms, where their signs can mislead. Löwdin's are on another scale, and are too positive by the electrons that their orbitals miss, as their mean shows. A slab's gap and edges are those of the whole thin slab at its k-points, surface states and underside included, so they aren't the material's own. Those points omit Γ, so they can overstate even the slab's gap, and serve only to compare states. The dipole is the whole cell's, and is positive where its positive end is on top.", "each": [{"state": "As in the top atomic layer", "formula": "Ge₁₁₁AsH₁₆", "forms_relaxed_by_dft": 2, "bonded_neighbours_Å": {"As6": "Ge12 2.44, Ge13 2.44, Ge8 2.62"}, "loewdin_charges_e": {"As6": -0.09, "mean of all atoms": 0.03}, "gap_eV": {"r²SCAN+rVV10": 0.0, "HSE06-D3(BJ)": 0.0}, "dipole_e_Å": -0.41, "positions_Å": "As6 5.84 5.84 25.88; Ge8 7.68 7.68 26.13; Ge12 6.93 4.21 24.42; Ge13 4.21 6.93 24.42"}, {"state": "As in the second atomic layer", "formula": "Ge₁₁₁AsH₁₆", "forms_relaxed_by_dft": 4, "bonded_neighbours_Å": {"As12": "Ge22 2.43, Ge20 2.45, Ge6 2.51, Ge4 2.54"}, "loewdin_charges_e": {"As12": 0.09, "mean of all atoms": 0.03}, "gap_eV": {"r²SCAN+rVV10": 0.0, "HSE06-D3(BJ)": 0.0}, "dipole_e_Å": -0.43, "positions_Å": "Ge4 8.48 3.15 25.98; Ge6 5.86 5.81 26.06; As12 6.87 4.25 24.36; Ge20 5.48 2.73 23.03; Ge22 8.24 5.50 22.79"}, {"state": "As in the third atomic layer (between the dimer rows)", "formula": "Ge₁₁₁AsH₁₆", "forms_relaxed_by_dft": 2, "bonded_neighbours_Å": {"As20": "Ge27 2.48, Ge26 2.48, Ge12 2.48, Ge9 2.48"}, "loewdin_charges_e": {"As20": 0.12, "mean of all atoms": 0.03}, "gap_eV": {"r²SCAN+rVV10": 0.0, "HSE06-D3(BJ)": 0.0}, "dipole_e_Å": -0.17, "positions_Å": "Ge9 3.94 1.39 24.39; Ge12 7.03 4.09 24.40; As20 5.49 2.74 23.01; Ge26 6.87 1.32 21.53; Ge27 4.10 4.17 21.53"}, {"state": "As in the third atomic layer (under a dimer row)", "formula": "Ge₁₁₁AsH₁₆", "forms_relaxed_by_dft": 2, "bonded_neighbours_Å": {"As22": "Ge30 2.42, Ge28 2.42, Ge14 2.49, Ge12 2.49"}, "loewdin_charges_e": {"As22": 0.09, "mean of all atoms": 0.03}, "gap_eV": {"r²SCAN+rVV10": 0.0, "HSE06-D3(BJ)": 0.0}, "dipole_e_Å": -0.15, "positions_Å": "Ge12 7.00 4.10 24.37; Ge14 9.46 6.87 24.37; As22 8.23 5.49 22.72; Ge28 9.64 4.09 21.33; Ge30 6.82 6.89 21.34"}, {"state": "As in the fourth atomic layer (between the dimer rows)", "formula": "Ge₁₁₁AsH₁₆", "forms_relaxed_by_dft": 2, "bonded_neighbours_Å": {"As27": "Ge38 2.48, Ge35 2.48, Ge21 2.49, Ge20 2.49"}, "loewdin_charges_e": {"As27": 0.09, "mean of all atoms": 0.03}, "gap_eV": {"r²SCAN+rVV10": 0.0, "HSE06-D3(BJ)": 0.0}, "dipole_e_Å": -0.23, "positions_Å": "Ge20 5.51 2.72 23.06; Ge21 2.72 5.51 23.07; As27 4.13 4.13 21.55; Ge35 2.76 2.76 20.00; Ge38 5.49 5.49 19.98"}, {"state": "As in the fourth atomic layer (under a dimer row)", "formula": "Ge₁₁₁AsH₁₆", "forms_relaxed_by_dft": 2, "bonded_neighbours_Å": {"As30": "Ge38 2.44, Ge40 2.45, Ge22 2.45, Ge24 2.45"}, "loewdin_charges_e": {"As30": 0.09, "mean of all atoms": 0.03}, "gap_eV": {"r²SCAN+rVV10": 0.0, "HSE06-D3(BJ)": 0.0}, "dipole_e_Å": -0.22, "positions_Å": "Ge22 8.27 5.47 22.82; Ge24 5.47 8.27 22.82; As30 6.86 6.86 21.37; Ge38 5.44 5.44 19.98; Ge40 8.30 8.30 20.01"}, {"state": "As in the sixth atomic layer", "formula": "Ge₁₁₁AsH₁₆", "forms_relaxed_by_dft": 2, "bonded_neighbours_Å": {"As44": "Ge52 2.45, Ge38 2.47, Ge54 2.47, Ge36 2.47"}, "loewdin_charges_e": {"As44": 0.1, "mean of all atoms": 0.03}, "gap_eV": {"r²SCAN+rVV10": 0.0, "HSE06-D3(BJ)": 0.0}, "dipole_e_Å": -0.38, "positions_Å": "Ge36 8.21 2.68 20.06; Ge38 5.45 5.49 20.04; As44 6.84 4.09 18.57; Ge52 5.46 2.72 17.08; Ge54 8.26 5.51 17.14"}, {"state": "As in the ninth atomic layer", "formula": "Ge₁₁₁AsH₁₆", "forms_relaxed_by_dft": 2, "bonded_neighbours_Å": {"As70": "Ge77 2.46, Ge76 2.46, Ge59 2.46, Ge62 2.47"}, "loewdin_charges_e": {"As70": 0.1, "mean of all atoms": 0.03}, "gap_eV": {"r²SCAN+rVV10": 0.0, "HSE06-D3(BJ)": 0.0}, "dipole_e_Å": -0.56, "positions_Å": "Ge59 4.09 4.09 15.70; Ge62 6.88 6.88 15.74; As70 5.49 5.49 14.24; Ge76 6.89 4.09 12.78; Ge77 4.09 6.89 12.78"}]}, "run_times": ["r²SCAN+rVV10 relaxation in our DFT code, with the learned potential PET-MAD choosing the steps, 18 runs (128 atoms): 517 to 1,455 s each on 32 vCPUs (AMD EPYC, AMD EPYC 9755, Intel Xeon).", "r²SCAN+rVV10 single point in our DFT code, with a search for lower electronic states, 18 runs (128 atoms): 209 to 1,024 s each on 32 vCPUs (AMD EPYC, AMD EPYC 9755, Intel Xeon).", "rev-vdW-DF2 single point in our DFT code, with a search for lower electronic states, 8 runs (128 atoms): 117 to 348 s each on 32 vCPUs (AMD EPYC, AMD EPYC 9755, Intel Xeon).", "RPBE single point in our DFT code, with a search for lower electronic states, 8 runs (128 atoms): 139 to 368 s each on 32 vCPUs (AMD EPYC, AMD EPYC 9755, Intel Xeon).", "HSE06-D3(BJ) single point in our DFT code, with a search for lower electronic states, 7 runs (128 atoms): 998 to 3,228 s each on 60 vCPUs (Intel Xeon).", "HSE06-D3(BJ) single point in our DFT code, with a search for lower electronic states (128 atoms): 39 s on one H100."]}